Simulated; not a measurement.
{"formula": "CrO2", "space_group": "Pnma", "property": "band gap", "method": {"name": "HSE06, without phonons or spin–orbit coupling", "program": "dft", "known_error": "In our tests on 44 magnetic insulators of 3d metals, HSE06 missed the measured gap, mostly an edge of absorption, by 0.7 eV on average, and was usually too wide."}, "notes": ["Those differ slightly, which adds to the error of any difference between the runs, and can by itself fail a check.", "The least direct gap is taken within one spin.", "HSE06's band edges were sought on its k-mesh, at points where the ground state's bands lie at or near their edges, and where its own levels pointed to a narrower gap. So a place that symmetry doesn't fix is usually taken from those bands, and is only rough.", "HSE06 can hold up moments and open a false gap in a compound that is really a metal, as many with one d electron or a mixed valence are.", "Coordinates of k are in the reciprocal axes of the conventional cell.", "The remaining notes are on the crystal's structure and ground state.", "r²SCAN+U can choose the wrong magnetic order, or give one to a crystal that really has none."], "caution": "The crystal's structure or ground state is in some doubt; see the notes after the results.", "structure": {"cell": {"a": 9.192, "b": 2.928, "c": 4.641}, "sites": [["Cr", "4c", 0.1384, 0.25, -0.0121], ["O", "4c", 0.2786, 0.25, 0.6996], ["O", "4c", 0.4612, 0.25, 0.3043]], "relaxed_in": "r²SCAN+U (U = 1 eV on Cr)", "starting_structure": "a calculated one from the Materials Project"}, "values": {"band_gap_eV": 0.85, "gap_type": "indirect", "valence_top_at": "near k = (0, 0.31, 0.01)", "conduction_bottom_at": "near k = (0, 0.27, 0.01)", "least_direct_gap_eV": 0.89, "least_direct_gap_at": "near k = (0, 0.3, 0)", "sizes_of_the_largest_moments_within_atomic_spheres_μB": {"Cr": 1.79, "O": 0.11}}, "ground_state": {"method": "r²SCAN+U", "program": "dft", "energy_above_hull_meV_per_atom": 76, "band_gap_eV": 0.0, "magnetic_order": "ferromagnetic"}, "notes_on_the_results": {"notes": ["At their nearest, the two edges' k-points lie 0.09 Å⁻¹ apart.", "Both edges belong to the majority spin.", "The structure was relaxed as a metal's, since r²SCAN+U leaves it no gap.", "The remaining notes are on the crystal's structure and ground state.", "The crystal lies 76 meV per atom above another structure of this formula, one from the Materials Project in space group P4_2/mnm.", "The crystal comes out as a metal with its U, which suits insulators: a U favours moments, and an order of charges or orbitals that would open a gap can be missed."]}, "run_times": {"this_property": ["HSE06 single point with band energies, 4 runs (12 atoms, 150 k-points, spin-polarised): from 39 s (bands at 7 k-points) to 3.5 min (bands at 8 k-points) on 16 vCPUs, summing to 6.0 min.", "PBEsol+U single point, 6 runs (12 atoms, 30 k-points, spin-polarised): 5 to 10 s each on 4 vCPUs, summing to 43 s.", "PBEsol+U search for the lowest filling of the orbitals (12 atoms, 30 k-points, spin-polarised, light settings): 6 s on 4 vCPUs (Intel Xeon 6975P-C).", "HSE06 single point with band energies (12 atoms, 150 k-points, bands at 15 k-points, spin-polarised): 5.9 min on 16 vCPUs (AMD EPYC).", "Together these used 3.2 vCPU-hours."]}}